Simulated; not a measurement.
{"fragment": "CHNC", "formula": "C2HN", "face": "CoSi(100)", "about": "Part of a network of reactions for the thermal atomic layer deposition of CoSi on itself. The slab was cut from the crystal at rev-vdW-DF2's lattice (a = 4.419 Å), and is 7.5 Å thick, with its lowest 50% of atoms held and Co and Si outermost. In rev-vdW-DF2 it had the lowest surface energy, by only 1 to 3%, of 29 endings of 6 low-index faces that aren't polar, each in its smallest cell, at chemical potentials midway between those of the film's equilibria with its two neighbouring solids. In rev-vdW-DF2's tests of this slab with Cl, CO and an adatom, a finer k-mesh than the energies' moved an energy of adsorption by up to 0.008 eV (0.5%), a wider cell (where the site was the same) by 0.005 eV (0.3%), and more held layers by 0.01 eV (0.7%), where the percentages are of those energies' mean size. The clean slab has no moment in rev-vdW-DF2, but r²SCAN+rVV10 has a magnetic state that is 20 meV an atom lower, which isn't used.", "method": "Plane-wave PAW DFT. rev-vdW-DF2 made the structures and vibrations, from starts that learned potentials proposed, and r²SCAN+rVV10, optB88-vdW and RPBE are single points on those structures. optB88-vdW is close kin to rev-vdW-DF2, so their agreement shows little, and RPBE has no dispersion, so it binds large fragments too weakly. A star marks what is adsorbed. Each fragment is alone in its cell on a clean face, where a film that grows is crowded and rough. Energies are electronic, with no zero-point energy unless they say so. The slab is Co48Si48, with its lowest 48 atoms held, in a cell of 1.17 nm² by 22.5 Å, with a dipole correction. Its k-mesh is 2×2 shifted for structures and 3×3 for energies, which are extrapolated from a Gaussian smearing of 0.2 eV. Each energy had a search for lower electronic states. rev-vdW-DF2's also tested for a magnet, and the other methods have spin only where it found one. Free molecules and solids were relaxed in rev-vdW-DF2 too, in cells and meshes of their own, and each method has one cutoff for them and the slab. Atoms count as bonded within 1.22 times the sum of their covalent radii plus 0.1 Å, and hollows of different stacking aren't told apart. Wavenumbers are with the slab held still, so by the reduced mass the stretch of a bond to one of its atoms is too low, by up to about half where that atom is much the lighter.", "search": "The learned potential PET-MAD relaxed 112 starts, which were made by docking it at random sites. It then tried 64 changes to the lowest. Another learned potential relaxed 144 more starts. DFT relaxed 5 of the proposed structures.", "known_errors": ["Against 9 binding energies of H, O and small molecules on Ru, Rh and Ir, derived from measurements, the mean absolute error was 0.33 eV (29% of the mean size) in rev-vdW-DF2, 0.49 (43%) in r²SCAN+rVV10, 0.33 (29%) in optB88-vdW and 0.29 (25%) in RPBE. In rev-vdW-DF2, all of them were too strong. RPBE's error is mostly that of NH₃ and two alkanes, which it binds too weakly or not at all. In rev-vdW-DF2, 7 differences between them of over 0.2 eV (0.61 on average) were 25% off, and 100% had the right sign. So rev-vdW-DF2 missed our pass mark (0.2 eV and 25%, with differences under 50% off and 85% right in sign). Trends between faces are barely tested. No measured case had a halogen, a precursor or a large ligand, or was on Mo or a compound.", "A random 75 early fragments were searched again, about three times as hard and from another seed. In rev-vdW-DF2 that found a state over 0.1 eV lower (3% of a mean formation energy) in 6 of them, by at most 0.8 eV. The larger ones among them had had about 50 to 65 starts on PET-MAD, where later ones have 112."], "formation_energy_eV": {"reaction": "2 CH4(g) + NH3(g) → CHNC* + 5 H2(g)", "rev-vdW-DF2": 3.64, "r²SCAN+rVV10": 4.06, "optB88-vdW": 3.58, "RPBE": 4.53, "range": "0.95 eV, 24% of their mean size (0.48 eV without RPBE)", "signs": "agree"}, "in_rev-vdW-DF2": {"bonded": "C to 1 Co; C to 1 Co and 1 Si", "bonds_to_the_slab_Å": {"C1–Co(s)": [1.81], "C3–Si(s)": [1.9], "C3–Co(s)": [2.07]}, "own_bonds_Å": {"C1–N2": 1.21, "N2–C3": 1.4, "C3–H4": 1.1}, "bader_charge_e": -1.09, "bader_charges_e": {"C1": 0.58, "N2": -1.34, "C3": -0.39, "H4": 0.06}, "work_function_eV": {"clean": 4.79, "with_it": 4.91}, "d_band_centre_of_the_bonded_atoms_when_clean_eV": -1.05, "largest_move_of_a_slab_atom_Å": 0.17, "wavenumbers_cm-1": "175 247 331 407 417 443 549 685 992 1190 1805 2986", "poses_and_their_eV_above_it_on_the_structures_mesh": [["C to 1 Co; C to 1 Co and 1 Si", 0.0], ["C to 1 Co; C to 1 Co and 1 Si", 0.02], ["C to 2 Co and 2 Si; C to 1 Co", 0.26], ["C to 1 Co (×2)", 0.26], ["C to 1 Co (×2)", 0.32]], "structure_Å": "C1 0.00 0.00 1.48; N2 0.94 0.56 2.00; C3 2.11 1.18 1.55; H4 2.68 1.67 2.35; Co(s) -0.95 -0.54 0.04; Si(s) 3.10 0.41 0.12; Co(s) 1.98 2.62 0.06"}, "run_times": ["a search for a fragment's poses with the learned potential PET-MAD (100 atoms): 739 s on 16 vCPUs (AMD EPYC).", "relaxations with a learned potential, and not DFT (100 atoms): 28 s on one shared H100.", "rev-vdW-DF2 relaxation of a slab, 6 runs (96 to 100 atoms): 26 to 132 s each on 16 vCPUs (AMD EPYC).", "rev-vdW-DF2 single point on a slab, with a search for lower electronic states, 3 runs (96 to 100 atoms): 20 to 588 s each on 16 vCPUs (AMD EPYC).", "r²SCAN+rVV10 single point on a slab, with a search for lower electronic states, 2 runs (96 to 100 atoms): 140 to 276 s each on 16 vCPUs (AMD EPYC).", "optB88-vdW single point on a slab, with a search for lower electronic states, 2 runs (96 to 100 atoms): 38 to 103 s each on 16 vCPUs (AMD EPYC).", "RPBE single point on a slab, with a search for lower electronic states, 2 runs (96 to 100 atoms): 33 to 61 s each on 16 vCPUs (AMD EPYC).", "rev-vdW-DF2 force constants of an adsorbate by finite differences in the DFT code (100 atoms): 484 s on 16 vCPUs (AMD EPYC)."]}